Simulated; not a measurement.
{"formula": "Ca3Al2Si3O12", "space_group": "Ia-3d", "property": "the electronic and static permittivities, Born charges and optical vibrations at Γ", "method": {"name": "the dielectric response, starting from the crystal as relaxed in r²SCAN+D3", "program": "our DFT code", "run_in": "r²SCAN+D3", "as_run": ["Our DFT code calculated the response to a field and the vibrations at Γ by perturbation theory in r²SCAN+D3, for the relaxed crystal."], "by_quantity": ["birefringence: r²SCAN+D3, of the electrons alone, at long wavelengths; in size", "refractive index: r²SCAN+D3, of the electrons alone, at long wavelengths"], "in_general": "Perturbation theory gives the electronic permittivity and, except in most magnets, the Born charges. Where it can't take the ground state's functional, another stands in. Harmonic vibrations give the ions' part. Against measurements, r²SCAN's electronic permittivity was typically 5% off (HSE06's 2%), at worst 31% high or 66% low, and the top frequency 3%. Across 120 crystals, r²SCAN's static permittivity was typically 4% off below 20, and 21% above. Our DFT code gives the electrons' response and force constants. A repeat uses VASP. Our own scripts take slopes where runs give only forces or Berry phases, impose symmetry and sum rules, find the modes, and apply Gonze and Lee's formulas."}, "notes": ["Our DFT code calculated the response to a field and the vibrations at Γ by perturbation theory in r²SCAN+D3, for the relaxed crystal."], "values": {"electronic_permittivity": 3.05, "static_permittivity": 8.4, "refractive_index": 1.748, "birefringence": 0, "lowest_optical_vibration_at_Γ_in_cm⁻¹": 157, "highest_vibration_at_Γ_without_the_longitudinal_shift_in_cm⁻¹": 1016, "highest_vibration_at_Γ_with_the_longitudinal_shift_in_cm⁻¹": 1016}, "structure": {"cell": {"a": 11.806}, "sites": [["Ca", "24c", 0.125, 0, 0.25], ["Al", "16a", 0, 0, 0], ["Si", "24d", 0.375, 0, 0.25], ["O", "96h", 0.0382, 0.0455, 0.6511]], "relaxed_in": "r²SCAN+D3", "starting_structure": "a measured one from the Crystallography Open Database"}, "notes_on_the_results": {"notes": ["Electronic permittivity ε∞, with the ions held: 3.05. Well below the gap and above the vibrations, the mean gives a refractive index of 1.748.", "Born charges in e, as means over directions: Ca +2.39 (principal values +2.10, +2.42 and +2.65), Al +3.18, Si +3.17, O −1.92 (principal values −2.46, −1.70 and −1.60).", "Static permittivity, with the ions free and the cell held: 8.44. Of the 5.38 that the ions add to the mean, 1.76 comes from the vibration at 445 cm⁻¹ (kinetic energy 46% Al, 34% O and 18% Ca), 1.24 from that at 396 cm⁻¹ (51% O and 39% Al) and 0.47 from that at 186 cm⁻¹ (42% O, 26% Ca, 17% Si and 16% Al). The lowest vibration that adds 0.1 or more is at 157 cm⁻¹ (72% Ca, 17% O and 11% Al), and adds 0.16. The polar vibrations' mean frequency, weighted by what each adds and taken over inverse squares, is 322 cm⁻¹.", "Optical vibrations at Γ, without the longitudinal shift, run from 157 to 1016 cm⁻¹, and number 237. The lowest one's kinetic energy is 72% Ca, 17% O and 11% Al, and the highest one's 60% O and 39% Si. With the field that a long polar wave brings, the polar vibrations reach 1009 cm⁻¹ at most, so the highest frequency is still the 1016 of one that isn't polar."]}, "run_times": {"this_calculation": ["Our DFT code, r²SCAN+D3 DFPT Γ-point phonons, permittivity and Born charges with their ground state (80 atoms, 3×3×3 k-mesh, 3×3×3 k-mesh for the density and further k-points of its own for the field's response): 9.1 min on 16 vCPUs (Intel Xeon)."]}}